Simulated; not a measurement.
{"material": "amorphous SiO₂/largely crystalline HfO₂ with an oxide layer of 50% C and 50% Sr", "family": "dipole layers between amorphous silica and largely crystalline hafnia", "design": {"dopant": "C", "codopant": "Sr", "share": 50}, "added_cations_1e14_per_cm2": {"C": 3.63, "Sr": 3.63}, "method": "Learned potentials made this structure. NEP89 quenched the two films, and PET-MAD relaxed them, and then, with every mass set to 25 u, melted the middle of the stack at 5000 K, held it at 3200 K for 4.5 ps, cooled it to 1400 K in 9 ps and then to 100 K, and relaxed it. r²SCAN at 500 eV (PAW, Γ point, dipole correction) then relaxed it for up to 12 steps, towards 0.12 eV/Å. Atoms tagged 0 stayed where the potentials put them, and those tagged 2 moved as one body. The undoped stacks' and crystalline oxides' values were calculated beforehand in the DFT code, with the same PAW files. A threshold shift is the vacuum step of a blank, which is the same stack with a layer of HfO₂, less this stack's. In trials with C alone, no chain of bonds joined the silica to the hafnia in 12 of 16 cells. The shift of such a cell is that of two separate faces with the oxide between them, and not of a bonded gate stack. About half of the carbon was free CO₂.", "check_against_measurements": "This method missed its check: for six elements, differences between mean shifts were 0.32 V off, where 0.25 was allowed and predicting no change gives 0.44. That supports a large change's direction, and not its size. The other quantities are unchecked. No measured shift was compared for C. Measured with Sr alone, in other stacks: the most negative of five caps of unknown dose (Kirsch et al., Applied Physics Letters, 2008), whose shifts were 0.25 to 0.6 V in size (Sivasubramani et al., VLSI Symposium 2007).", "limits": "There is no silicon channel, gate metal or fixed charge, and the layer was put at the interface by hand. The potentials have no explicit long-range electrostatics. PET-MAD's energies favour large dipoles more than r²SCAN's do, so it probably exaggerates differences between layers. The slab's free faces can set its gap. The melt's height is fixed by an assumed volume for each oxide, which the added thickness mostly repeats.", "note": "This is one small glass. Its step scatters from glass to glass by 0.6 to 1.2 V, depending on the layer, so only the mean of many is a prediction. A state's shares are as the DFT code divides it among the atoms, and another division would give other shares.", "zero_of_the_shifts": "The blank only adds HfO₂ to HfO₂, which should shift nothing, yet its vacuum step lies 0.26 ± 0.05 V from that of the stack with no layer, for an unknown cause. So the zero of these shifts is unsure by about that much, and those from the blank were mostly more negative than the measured ones.", "threshold_shift_of_all_cells_V": {"mean": -0.908, "standard_error": 0.102, "cells": 125, "mean_from_the_stack_with_no_layer": -0.639}, "r2SCAN": {"vacuum_step_hafnia_less_silica_eV": 0.449, "slab_gap_eV": 3.19, "highest_filled_state_shares": {"O": 0.96, "Si": 0.0, "Hf": 0.04, "Sr": 0.0, "C": 0.0}, "lowest_empty_state_shares": {"O": 0.61, "Si": 0.34, "Hf": 0.0, "Sr": 0.02, "C": 0.03}, "threshold_shift_V": -1.871, "largest_force_left_eV_per_angstrom": 0.269, "dopants": {"C": {"effective_coordination_number": 2.44, "oxygen_bond_angstrom": 1.22, "share_of_its_oxygens_on_Si": 0.1, "share_of_its_oxygens_on_Hf": 0.3}, "Sr": {"effective_coordination_number": 4.61, "oxygen_bond_angstrom": 2.496, "share_of_its_oxygens_on_Si": 0.35, "share_of_its_oxygens_on_Hf": 0.47}}, "Si_O_Si_bridges": 43, "oxygens_on_one_Si": 9, "O_O_bonds": 0}, "structure_from_the_learned_potentials": {"cell_angstrom": [10.5, 10.5, 30.0], "elements": "O O Si O O O O O O Si Si O Si Si Si O O O Si O O O Si O O O Si Si O O Si O O O Si O Si O O Si O O O O O Si O Si O Si Si O O Si Si Si O O O O O Si O O O O Si Si O O O O Hf Hf O Hf O O Hf O Hf O O Hf Hf O Hf O Hf O O O O O O Hf O O O O O Hf O Hf O O Hf Hf O O Hf O O O O O O O O O Hf O O O O Hf O O Hf Hf Hf O O Hf O Hf Hf O O O O O Hf O Sr C Sr O O O C O Sr O C O O O Sr O O O C O", "tags": "10000100011111010100010000011110100100011101110110011100100100010010101011121212111122212122221111112211112121212221212212112212111122222222112211111111111111111111", "positions_angstrom": [[5.262, 4.258, 10.321], [2.27, 1.735, 8.547], [4.449, 5.534, 6.349], [8.019, 7.15, 5.356], [8.524, 3.012, 6.581], [6.827, 6.404, 12.575], [5.318, 6.712, 5.608], [0.569, 9.319, 8.796], [6.514, 10.289, 7.847], [2.455, 2.473, 9.975], [3.812, 5.864, 15.813], [5.576, 8.847, 9.746], [1.322, 2.193, 12.826], [8.986, 1.986, 14.443], [6.81, 8.898, 8.664], [8.218, 4.107, 11.329], [5.598, 1.404, 5.984], [8.31, 9.039, 9.313], [6.651, 0.181, 6.248], [6.735, 7.722, 7.554], [9.37, 0.597, 8.0], [8.767, 3.31, 15.38], [8.494, 4.187, 7.694], [1.124, 5.967, 8.472], [9.398, 8.479, 7.047], [2.342, 7.92, 7.325], [1.857, 1.486, 6.959], [9.534, 3.654, 10.35], [3.899, 1.957, 10.566], [2.102, 6.486, 10.977], [7.911, 2.49, 11.679], [7.057, 4.287, 8.394], [4.84, 3.321, 12.65], [2.818, 5.676, 6.255], [5.484, 4.293, 8.738], [4.081, 2.652, 15.015], [4.62, 2.615, 6.481], [8.17, 0.663, 5.812], [8.886, 5.684, 7.277], [4.079, 9.261, 10.13], [3.655, 9.078, 11.583], [8.863, 0.573, 15.189], [1.88, 10.378, 6.727], [2.759, 7.021, 15.64], [2.453, 4.067, 9.74], [1.513, 5.408, 9.996], [4.791, 5.529, 7.944], [3.785, 3.664, 13.809], [1.979, 0.777, 13.314], [1.972, 9.331, 7.96], [1.638, 6.504, 7.005], [9.255, 2.076, 10.832], [2.241, 3.453, 13.31], [4.351, 3.057, 16.583], [9.27, 1.555, 6.677], [6.573, 7.714, 5.934], [3.965, 5.227, 14.24], [0.367, 1.914, 6.4], [4.869, 4.063, 5.749], [6.49, 2.029, 11.05], [4.868, 2.918, 8.083], [9.285, 6.987, 6.395], [3.149, 9.836, 8.952], [3.434, 4.484, 16.688], [9.59, 3.572, 8.722], [6.321, 9.27, 5.462], [5.102, 2.863, 11.145], [9.541, 9.507, 8.303], [1.394, 2.124, 11.19], [3.066, 2.214, 6.162], [0.169, 4.723, 10.739], [0.346, 6.641, 6.004], [4.962, 5.118, 20.356], [8.475, 4.98, 20.244], [10.258, 0.591, 21.014], [3.186, 0.715, 23.106], [5.089, 6.967, 19.353], [8.436, 9.807, 22.628], [4.809, 8.836, 20.22], [6.684, 7.402, 24.641], [8.508, 10.07, 16.998], [5.011, 9.176, 18.098], [10.214, 5.764, 20.977], [9.84, 1.779, 19.396], [10.185, 5.963, 23.118], [3.182, 4.589, 24.591], [8.439, 3.298, 24.214], [6.754, 5.67, 21.113], [4.937, 8.55, 24.212], [6.669, 8.797, 20.763], [1.437, 7.079, 22.825], [4.934, 1.834, 22.821], [4.936, 7.081, 22.823], [3.184, 9.839, 24.574], [7.084, 6.572, 10.28], [6.52, 6.861, 17.763], [4.14, 3.436, 19.81], [3.54, 1.992, 17.469], [7.398, 8.441, 16.937], [8.778, 10.223, 19.051], [10.184, 7.401, 24.64], [3.186, 5.962, 23.118], [3.015, 0.684, 20.956], [2.88, 1.994, 19.353], [1.484, 0.903, 15.524], [8.583, 3.004, 20.21], [6.685, 5.965, 23.115], [8.6, 8.801, 20.414], [10.19, 2.148, 24.634], [9.415, 4.709, 18.326], [8.436, 8.553, 24.212], [6.732, 4.863, 18.789], [8.441, 4.557, 22.635], [1.44, 1.833, 22.816], [1.431, 9.805, 22.627], [5.928, 3.226, 16.784], [6.688, 9.845, 24.584], [2.761, 8.408, 20.243], [4.941, 9.806, 22.628], [10.19, 4.591, 24.592], [1.415, 9.934, 20.528], [3.186, 2.145, 24.641], [8.939, 1.946, 17.61], [10.486, 5.765, 15.835], [4.931, 4.555, 22.635], [4.935, 3.298, 24.216], [8.386, 7.143, 19.202], [6.686, 4.592, 24.586], [1.395, 6.718, 20.335], [7.801, 3.744, 17.329], [9.778, 6.661, 17.398], [3.158, 5.869, 20.973], [8.434, 7.082, 22.823], [10.188, 0.714, 23.108], [6.686, 2.151, 24.637], [1.436, 8.549, 24.212], [6.686, 0.716, 23.109], [3.188, 7.399, 24.644], [10.185, 9.843, 24.583], [8.437, 1.833, 22.821], [1.077, 2.836, 19.131], [1.484, 0.281, 18.764], [1.438, 3.298, 24.214], [1.436, 4.554, 22.632], [1.964, 8.953, 16.982], [6.95, 6.469, 11.417], [0.849, 3.585, 16.698], [7.868, 5.742, 16.578], [7.879, 2.098, 13.227], [6.42, 0.37, 17.529], [5.586, 10.36, 18.292], [1.056, 6.682, 18.422], [8.718, 5.505, 14.329], [1.908, 9.451, 14.531], [1.768, 0.212, 14.531], [9.918, 9.971, 12.196], [5.216, 6.384, 16.374], [0.112, 8.344, 20.609], [2.635, 7.46, 13.124], [9.57, 7.871, 13.112], [10.006, 8.698, 16.943], [5.209, 0.358, 19.438], [9.74, 8.935, 12.664], [10.389, 2.346, 13.574]]}, "structure_after_r2SCAN": {"cell_angstrom": [10.5, 10.5, 30.0], "elements": "O O Si O O O O O O Si Si O Si Si Si O O O Si O O O Si O O O Si Si O O Si O O O Si O Si O O Si O O O O O Si O Si O Si Si O O Si Si Si O O O O O Si O O O O Si Si O O O O Hf Hf O Hf O O Hf O Hf O O Hf Hf O Hf O Hf O O O O O O Hf O O O O O Hf O Hf O O Hf Hf O O Hf O O O O O O O O O Hf O O O O Hf O O Hf Hf Hf O O Hf O Hf Hf O O O O O Hf O Sr C Sr O O O C O Sr O C O O O Sr O O O C O", "tags": "10000100011111010100010000011110100100011101110110011100100100010010101011121212111122212122221111112211112121212221212212112212111122222222112211111111111111111111", "positions_angstrom": [[5.333, 4.232, 10.32], [2.27, 1.735, 8.547], [4.449, 5.534, 6.349], [8.019, 7.15, 5.356], [8.524, 3.012, 6.581], [6.976, 6.367, 12.575], [5.318, 6.712, 5.608], [0.569, 9.319, 8.796], [6.514, 10.289, 7.847], [2.582, 2.487, 9.938], [4.36, 5.812, 15.698], [5.569, 8.818, 9.717], [1.561, 2.115, 12.782], [9.266, 1.897, 14.32], [6.81, 8.898, 8.664], [8.348, 4.022, 11.342], [5.598, 1.404, 5.984], [8.309, 9.042, 9.303], [6.651, 0.181, 6.248], [6.735, 7.722, 7.554], [9.37, 0.597, 8.0], [8.966, 3.182, 15.255], [8.494, 4.187, 7.694], [1.124, 5.967, 8.472], [9.398, 8.479, 7.047], [2.342, 7.92, 7.325], [1.857, 1.486, 6.959], [9.645, 3.612, 10.344], [4.027, 1.94, 10.496], [2.236, 6.439, 10.915], [8.064, 2.376, 11.62], [7.057, 4.287, 8.394], [5.141, 3.183, 12.598], [2.818, 5.676, 6.255], [5.484, 4.293, 8.738], [4.552, 2.586, 14.971], [4.62, 2.615, 6.481], [8.17, 0.663, 5.812], [8.886, 5.684, 7.277], [4.062, 9.197, 10.13], [3.652, 8.955, 11.572], [9.304, 0.423, 14.932], [1.88, 10.378, 6.727], [3.218, 6.896, 15.642], [2.572, 4.072, 9.633], [1.609, 5.378, 9.956], [4.791, 5.529, 7.944], [4.121, 3.541, 13.78], [2.101, 0.606, 13.095], [1.972, 9.331, 7.96], [1.638, 6.504, 7.005], [9.406, 2.017, 10.747], [2.579, 3.282, 13.309], [4.876, 2.961, 16.534], [9.27, 1.555, 6.677], [6.573, 7.714, 5.934], [4.294, 5.119, 14.143], [0.367, 1.914, 6.4], [4.869, 4.063, 5.749], [6.662, 1.959, 10.908], [4.868, 2.918, 8.083], [9.285, 6.987, 6.395], [3.149, 9.836, 8.952], [4.1, 4.468, 16.664], [9.59, 3.572, 8.722], [6.321, 9.27, 5.462], [5.276, 2.784, 11.075], [9.541, 9.507, 8.303], [1.548, 2.168, 11.148], [3.066, 2.214, 6.162], [0.29, 4.673, 10.704], [0.346, 6.641, 6.004], [5.506, 4.99, 20.156], [9.022, 4.964, 19.986], [10.735, 0.423, 20.773], [3.741, 0.557, 22.858], [5.606, 6.842, 19.197], [8.99, 9.649, 22.38], [5.348, 8.714, 19.977], [7.239, 7.244, 24.393], [9.171, 9.995, 16.775], [5.852, 8.807, 17.836], [10.78, 5.622, 20.732], [10.418, 1.624, 19.117], [10.74, 5.804, 22.87], [3.736, 4.43, 24.343], [8.994, 3.14, 23.966], [7.303, 5.562, 20.886], [5.492, 8.392, 23.964], [7.202, 8.786, 20.511], [1.992, 6.921, 22.577], [5.489, 1.675, 22.573], [5.491, 6.923, 22.575], [3.738, 9.681, 24.326], [7.207, 6.547, 10.274], [7.027, 6.753, 17.59], [4.67, 3.306, 19.616], [3.965, 1.915, 17.336], [8.312, 8.13, 16.716], [9.276, 10.127, 18.839], [10.739, 7.243, 24.392], [3.741, 5.804, 22.87], [3.598, 0.502, 20.695], [3.352, 1.923, 19.208], [1.992, 0.727, 15.351], [8.982, 2.956, 19.573], [7.24, 5.807, 22.867], [9.153, 8.775, 20.257], [10.744, 1.99, 24.386], [9.935, 4.747, 18.057], [8.991, 8.394, 23.965], [7.177, 4.824, 18.584], [8.996, 4.399, 22.387], [1.995, 1.674, 22.568], [1.986, 9.646, 22.379], [6.444, 3.007, 16.77], [7.243, 9.686, 24.336], [3.262, 8.32, 19.793], [5.496, 9.647, 22.38], [10.745, 4.433, 24.344], [1.948, 9.806, 20.303], [3.741, 1.987, 24.393], [9.593, 1.71, 17.314], [10.809, 5.96, 15.491], [5.486, 4.397, 22.387], [5.49, 3.14, 23.968], [8.882, 7.041, 19.071], [7.241, 4.433, 24.338], [1.919, 6.601, 20.033], [8.336, 3.561, 17.291], [10.092, 6.79, 17.104], [3.681, 5.766, 20.713], [8.989, 6.923, 22.576], [10.742, 0.555, 22.86], [7.24, 1.993, 24.389], [1.991, 8.39, 23.964], [7.24, 0.558, 22.861], [3.743, 7.241, 24.396], [10.74, 9.684, 24.335], [8.992, 1.674, 22.573], [1.581, 2.842, 19.054], [1.865, 0.304, 18.607], [1.993, 3.139, 23.966], [1.991, 4.395, 22.385], [2.569, 8.985, 16.82], [7.088, 6.434, 11.417], [1.523, 4.214, 16.921], [8.294, 5.566, 16.444], [8.091, 1.922, 13.138], [7.035, 0.112, 17.166], [6.218, 10.078, 17.932], [1.483, 6.474, 18.147], [8.963, 5.36, 14.206], [2.224, 9.271, 14.317], [2.096, 0.032, 14.333], [9.978, 9.849, 11.962], [5.788, 6.402, 16.068], [0.65, 8.212, 20.354], [2.716, 7.219, 13.16], [9.947, 7.71, 12.871], [10.731, 8.783, 16.813], [5.638, 0.13, 18.951], [9.962, 8.794, 12.427], [10.62, 2.36, 13.449]]}, "run_times": ["melt and quench of 2 cells with the learned potential PET-MAD, 64 runs (164 atoms): 3,120 to 6,365 s each on 4 vCPUs (AMD EPYC, Intel Xeon).", "r²SCAN relaxation, 126 runs (164 atoms): 110 to 1,113 s each on 16 vCPUs (AMD EPYC, Intel Xeon).", "HSE06 single point, 4 runs (164 atoms): 417 to 576 s each on 16 vCPUs (AMD EPYC)."]}